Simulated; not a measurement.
{"molecule": "Mo(cod)(CO)2", "what": "The cross section and rate for the ionisation of dicarbonyl(1,5-cyclooctadiene)molybdenum by electrons, with its polarisability, in the gas", "formula": "C10H12MoO2", "ligands": {"cod": "1,5-cyclooctadiene", "CO": "carbonyl"}, "about": "Each species is calculated as one molecule in vacuum, in its lowest form found. Molecules are chosen to fill series, and some have never been made.", "series": ["The ions of Mo(CO)2L (L neutral), in the gas", "The ions of Mo(cod)(CO)ₙ, in the gas"], "method": {"structure": "The lowest form found of the neutral, a singlet, from starts that the learned potential OrbMol-v2 proposed. It was relaxed in ωB97X-D3(BJ), in PySCF.", "cross_section": "The binary-encounter-Bethe (BEB) model of Kim and Rudd (Phys. Rev. A 50, 3954), a formula with no fitted constant, on the binding and kinetic energies of Hartree–Fock orbitals from PySCF 2.15.1. Those are in def2-TZVP. The level with the largest share (98%) of the orbital that ωB97X-D3(BJ)'s ion lacks is moved to ωB97M-V's vertical ionisation energy, as is any that lies above that, and the others keep Hartree–Fock's energies, which are often too deep. The rates depend strongly on those levels, so they're rougher than the peak. It's the total over all the ions that a collision gives, but leaves out excitation followed by autoionisation. Orbitals of like energies are listed together. Atoms beyond Ne have that basis uncontracted, and SBKJC core potentials, after Huo and Kim (Chem. Phys. Lett. 319, 576). Ionisation from those cores is left out.", "on_G₀W₀'s_levels": "The same sum, on ωB97X-D3(BJ)'s orbitals in that basis, with their binding energies from PySCF's G₀W₀ (density-fitted, by analytic continuation), and with no level moved. Each estimates a band of the photoelectron spectrum, without spin–orbit coupling, though beyond about 20 eV a real band often breaks up into satellites. Levels that DFT puts deeper than 40 eV only keep DFT's energies, and are marked so. A level's make-up is Löwdin's, in the free atoms' orbitals.", "dipole_and_polarisability": "ωB97M-V without its VV10 term, in PySCF, with all electrons in x2c-TZVPPall and diffuse functions. The polarisability is the electronic part alone, from the dipole in small static fields."}, "checks_against_measurements": ["On 1 measured peak cross section of a transition metal's compound, BEB on Hartree–Fock's levels is off by 0.30 Å² (2.0%), but that is too few to judge. BEB on G₀W₀'s levels is off by 9.7%.", "The rates, and the cross sections away from the peak, aren't checked.", "On 23 measured first photoelectron bands of transition metals' compounds (mostly closed shells), G₀W₀ is off by a mean of 0.25 eV (2.6%) and at most 0.7 eV, which passes the limit of 5% that was set beforehand. Their deeper levels aren't checked.", "On 16 measured polarisabilities (of hydrides, halides, three metallocenes and OsO4), ωB97M-V is off by a mean of 0.31 Å³ (3.6%), which passes the limit of 6% that was set beforehand, as do its trends. It had no case like this one, so this counts as unchecked."], "vertical_ionisation_energy_eV": {"ωB97M-V": 6.48, "PBE0-D3(BJ)": 6.56, "r²SCAN-D4": 6.59, "B2GP-PLYP-D3(BJ)": 6.75}, "Hartree–Fock_orbitals_[binding_eV,kinetic_eV,electrons]": [[7.5, 46.6, 2, "moved to the ionisation energy"], [8.2, 43.4, 4], [10.1, 35.3, 2], [10.5, 33.7, 2], [12.4, 35.0, 2], [12.9, 34.3, 2], [13.4, 34.6, 2], [13.7, 31.0, 2], [14.1, 33.5, 4], [15.3, 41.4, 2], [15.6, 46.9, 2], [15.7, 39.6, 2], [16.0, 34.5, 2], [16.2, 48.6, 6], [16.4, 33.7, 2], [16.8, 44.9, 2], [17.2, 33.3, 2], [17.5, 29.2, 2], [18.5, 27.3, 2], [19.3, 30.5, 2], [20.6, 56.9, 4], [21.0, 53.6, 2], [22.3, 36.4, 2], [24.9, 37.0, 2], [25.7, 38.1, 2], [28.6, 37.8, 4], [30.6, 35.6, 2], [39.5, 76.6, 4], [49.2, 49.1, 6], [80.3, 32.5, 2], [306.3, 436.0, 20], [560.6, 794.4, 4]], "BEB_cross_section_Å²": {"8 eV": 0.433, "10 eV": 1.62, "12 eV": 3.16, "15 eV": 5.82, "20 eV": 11.6, "30 eV": 20.7, "50 eV": 28.5, "70 eV": 30.3, "100 eV": 29.8, "200 eV": 23.9, "500 eV": 14.2, "1000 eV": 8.65}, "its_peak": {"eV": 76, "Å²": 30.4}, "BEB_rate_coefficient_for_Maxwellian_electrons_m³_per_s": {"kT = 2 eV": {"value": 1.9e-15, "with_the_methods'_highest_and_lowest_ionisation_energies": [1.8e-15, 1.9e-15]}, "kT = 3 eV": {"value": 1e-14, "with_the_methods'_highest_and_lowest_ionisation_energies": [9.5e-15, 1e-14]}, "kT = 5 eV": {"value": 4.9e-14, "with_the_methods'_highest_and_lowest_ionisation_energies": [4.8e-14, 4.9e-14]}, "kT = 10 eV": {"value": 2.2e-13, "with_the_methods'_highest_and_lowest_ionisation_energies": [2.2e-13, 2.2e-13]}}, "on_G₀W₀'s_levels": {"G₀W₀_levels_[binding_eV,kinetic_eV,electrons,make-up]": [[6.5, 48.1, 2, "72% Mo 4d"], [7.5, 46.2, 2, "61% Mo 4d, 20% C 2p"], [7.7, 44.8, 2, "59% Mo 4d, 26% C 2p"], [9.5, 37.2, 2, "72% C 2p"], [9.8, 35.5, 2, "79% C 2p"], [11.4, 35.9, 2, "70% C 2p, 27% H 1s"], [11.8, 35.2, 2, "69% C 2p, 28% H 1s"], [12.2, 35.4, 2, "67% C 2p, 25% H 1s"], [12.7, 33.6, 4, "63% C 2p, 30% H 1s"], [12.9, 35.5, 2, "72% C 2p"], [13.4, 46.9, 2, "45% C 2p, 20% O 2p"], [14.0, 50.0, 4, "52% O 2p, 38% C 2p"], [14.2, 42.7, 4, "48% C 2p, 26% O 2p"], [14.4, 42.0, 4, "51% C 2p, 32% O 2p"], [14.8, 39.8, 4, "50% C 2p, 27% O 2p"], [15.6, 30.4, 4, "64% C 2p, 21% H 1s"], [16.6, 29.6, 2, "53% C 2p, 28% H 1s"], [17.3, 37.9, 2, "44% C 2p, 21% H 1s"], [17.6, 59.1, 4, "36% O 2p, 22% C 2s"], [18.3, 38.7, 2, "42% C 2p, 27% C 2s"], [19.6, 37.3, 2, "41% C 2p, 31% C 2s"], [21.6, 37.9, 2, "45% C 2s, 32% C 2p"], [22.1, 38.9, 2, "46% C 2s, 34% C 2p"], [24.4, 38.6, 4, "62% C 2s"], [26.0, 36.0, 2, "68% C 2s"], [33.0, 77.8, 4, "58% O 2s"], [44.0, 49.3, 6, "96% Mo 4p", "DFT's"], [71.0, 32.9, 2, "94% Mo 4s", "DFT's"], [280.2, 435.5, 20, "99% C 1s", "DFT's"], [523.9, 793.7, 4, "100% O 1s", "DFT's"]], "BEB_cross_section_Å²": {"8 eV": 0.544, "10 eV": 1.98, "12 eV": 3.78, "15 eV": 7.45, "20 eV": 14.9, "30 eV": 25.3, "50 eV": 33.6, "70 eV": 35.4, "100 eV": 34.3, "200 eV": 27.3, "500 eV": 16.0, "1000 eV": 9.74}, "its_peak": {"eV": 73, "Å²": 35.4}, "BEB_rate_coefficient_for_Maxwellian_electrons_m³_per_s": {"kT = 2 eV": 2.4e-15, "kT = 3 eV": 1.3e-14, "kT = 5 eV": 6.2e-14, "kT = 10 eV": 2.7e-13}, "agreement": "Its first level, at 6.54 eV, is 1% above ωB97M-V's vertical ionisation energy. Its peak is 16% above that on Hartree–Fock's levels, and its rate at kT = 3 eV is 25% above theirs."}, "in_ωB97M-V": {"dipole_moment_D": 4.68, "mean_polarisability_Å³": 24.6}, "atoms_in_ωB97X-D3(BJ)_Å": "Mo 0.000 0.000 0.000; C 2.844 1.408 -0.342; C 3.011 0.534 0.920; C 2.034 -0.619 1.012; C 1.752 -1.484 -0.038; C 2.434 -1.416 -1.398; C 1.653 -0.591 -2.441; C 0.898 0.606 -1.875; C 1.416 1.488 -0.885; H 3.184 2.426 -0.101; H 3.514 1.058 -1.143; H 4.044 0.143 0.973; H 2.879 1.159 1.816; H 1.781 -0.945 2.029; H 1.275 -2.441 0.223; H 2.569 -2.440 -1.778; H 3.448 -1.012 -1.270; H 2.336 -0.269 -3.251; H 0.913 -1.249 -2.931; H 0.187 1.039 -2.590; H 1.009 2.503 -0.907; C -1.642 0.956 -0.503; O -2.560 1.582 -0.827; C 0.219 1.412 1.302; O 0.352 2.282 2.051", "run_times": ["ωB97X-D3(BJ) relaxations of a neutral species, with its vibrations, and its single points in four functionals and with spin–orbit coupling, and its ions at that structure, its Hartree–Fock orbitals and its dipole in small fields, in PySCF (25 atoms): 3,560 s on 16 vCPUs (AMD EPYC).", "ωB97X-D3(BJ) single points of a neutral and its cation, with the neutral's Hartree–Fock orbitals and G0W0 levels, in PySCF (25 atoms): 510 s on 16 vCPUs (AMD EPYC)."]}